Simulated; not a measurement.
{"material": "amorphous GeO₂", "defect": "N in place of O", "method": "These results are calculated by density functional theory, in the hybrid HSE06 unless a key names another functional. The film is modelled by 6 periodic cells, with no surface, which were chosen from 11 for a low energy and a wide gap. First the learned potential PET-MAD-S 1.6 quenched them from the melt at about 60 K/ps, with springs to keep hot anions from pairing. r²SCAN then aged each by keeping whichever of over 100 local disturbances lowered it, and r²SCAN+rVV10 relaxed it to zero stress. Plain r²SCAN then relaxed its atoms once more. Each site is a random O atom of a cell. The film only relaxes about the defect, and isn't melted or annealed with it, so an impurity that was there during growth may be bonded otherwise. Our plane-wave PAW DFT code relaxed each charge at fixed volume and spin, first in r²SCAN (500 eV) from distorted starts and from the neighbouring charges' structures, and then in HSE06 (450 eV) from the best of those, at the k-point (¼, ¼, ¼), with Γ too for the band edges. Spin–orbit coupling and zero-point motion are left out. Charged cells have Kumagai and Oba's correction, and vertical levels that of Gake et al., both in our own code, with the film's dielectric constants from perturbation theory in r²SCAN, at Γ in one to three of its cells.", "known_error": "In our tests, mostly on vacancies, H and main-group guests in oxides and nitrides, a site's thermodynamic level in HSE06 moved by 0.05 eV in VASP at the same structures (root mean square), by 0.2 in a cell four times as large, and by 0.2 with 60% more starts, which moved a mean of six sites by 0.1. Most hardly moved, and a few by 1 eV or more. Those starts moved HSE06's vertical levels by 0.4 eV, and formation energies in both HSE06 and r²SCAN by 0.2, apart from two sites in Si₃N₄. Where we compared them, HSE06's gaps of such cells lay from about 1.5 eV under measured ones (SiO₂ and AlN) to about 1 over (Nb₂O₅), so whether a level near an edge is in a real film's gap isn't settled.", "check_against_measurements": "In HSE06, eleven vertical levels in amorphous oxides were 0.9 eV from measured absorption, photoemission and detrapping energies (root mean square), which misses our bar of 0.6, though an absorption also has the attraction that these leave out. The error in a change was 1.2 eV, against 2.1 for predicting none. HSE06's thermodynamic levels in two silicate glasses failed against redox potentials in melts: under 80% of pairs were in order, and changes were worse than predicting none. A melt compensates each charge and these cells don't, and the errors follow the defect's charge, by about 1 eV for each unit.", "definitions": "A level is the Fermi level at which two relaxed charges are equal in energy, whatever barrier lies between them. A vertical level keeps the atoms of its first charge, and has no attraction between electron and hole. Each method's edges are its own highest filled and lowest empty levels of the same cell with nothing added. They can be tail states, and they and the film's own traps can lie on the miscoordinated atoms that a fast quench leaves. U is the level at which a charge gains an electron less that at which it loses one. It is given only at sites where every carrier is on or beside the defect, so its mean needn't be the difference of the mean levels. A carrier counts as spread if under about half of it lies in a sphere of 15 atoms' volume. So small a cell can't hold a shallow, hydrogen-like state. A state with no unpaired electron is spin-restricted. Each method has its own state of each charge, which is the lowest that it found, except that one with a spread carrier has to be 0.7 eV lower to count, and one with a carrier trapped elsewhere 0.5 eV. Charges that weren't tried can be lower, as the film itself can trap further carriers. A bond is any contact within 0.45 Å of the covalent radii's sum that no third atom bridges at over 80°. Formation energies have the Fermi level at the method's own valence edge, and exchange atoms with N₂ molecules and O₂ molecules. They leave out what the glass itself gained, where undoing the defect shows a gain. An atom's spin or share is that in its Voronoi cell.", "charges_tried": ["+1", "0", "−1"], "site": "2 of 6", "place_angstrom": [0.31, 13.44, 3.92], "bonds_of_the_O_that_was_there_in_r2scan": "Ge at 1.74, Ge at 1.76 Å", "the_host_cells_atoms_by_number_of_bonds_in_r2scan": {"Ge": {"4": 36}, "O": {"2": 72}}, "structure_before_relaxing_made_from_the_r2scan_host": {"lattice_angstrom": [[11.994, -0.055, -0.457], [-0.064, 13.009, -0.021], [-0.457, 0.013, 11.754]], "positions_angstrom": {"Ge1": [7.3, 2.34, 7.74], "Ge2": [1.09, 11.44, 0.11], "Ge3": [5.47, 3.15, 1.85], "Ge4": [3.83, 7.28, 7.82], "Ge5": [9.53, 8.63, 2.75], "Ge6": [8.11, 8.25, 7.25], "Ge7": [3.83, 7.45, 4.79], "Ge8": [6.72, 4.62, 4.1], "Ge9": [0.98, 6.2, 7.11], "Ge10": [3.81, 0.71, 3.23], "Ge11": [1.48, 1.6, 10.77], "Ge12": [1.47, 12.85, 5.11], "Ge13": [7.43, 9.04, 10.18], "Ge14": [3.12, 9.73, 11.31], "Ge15": [3.67, 4.79, 3.41], "Ge16": [11.74, 3.31, 0.39], "Ge17": [9.01, 2.86, 5.45], "Ge18": [10.55, 12.72, -0.31], "Ge19": [7.4, 6.18, 11.47], "Ge20": [8.37, 11.04, 0.94], "Ge21": [4.8, 7.33, 10.65], "Ge22": [1.98, 1.33, 7.74], "Ge23": [4.63, 1.23, 11.28], "Ge24": [10.37, 5.74, 1.64], "Ge25": [10.98, 8.35, 5.73], "Ge26": [3.99, 10.48, 8.29], "Ge27": [5.05, 0.28, 8.36], "Ge28": [9.55, 2.2, 9.81], "Ge29": [11.16, 3.31, 3.51], "Ge30": [7.72, 5.34, 8.5], "Ge31": [1.89, 3.65, 5.6], "Ge32": [5.19, 11.58, 1.57], "Ge33": [1.78, 9.92, 6.02], "Ge34": [0.87, 13.34, 2.28], "Ge35": [10.55, 4.41, 7.74], "Ge36": [6.94, 7.78, 4.35], "O37": [7.86, 2.24, 9.4], "O38": [2.5, 1.13, 2.12], "O39": [5.7, 6.48, 11.89], "O40": [-1.41, 2.97, 9.07], "O41": [10.24, 8.97, 4.3], "O42": [6.8, 4.12, 2.42], "O43": [7.4, 3.29, 4.96], "O44": [4.49, 12.12, 3.08], "O45": [7.03, 4.07, 7.52], "O46": [4.67, 12.85, 0.51], "O47": [6.0, 2.44, 0.37], "O48": [1.86, 9.96, -0.32], "O49": [9.89, 4.22, 6.12], "O50": [8.22, 7.65, 10.91], "O51": [9.85, 2.27, 4.05], "O52": [0.22, 9.52, 6.7], "O53": [3.33, 0.41, 8.34], "O54": [7.82, 8.27, 2.91], "O55": [1.02, 1.81, 9.09], "O56": [7.39, 8.74, 5.74], "O57": [11.37, 11.22, -0.68], "O58": [2.59, 8.61, 5.21], "O59": [0.21, 3.27, 5.37], "O60": [2.58, 3.56, 4.01], "O61": [3.15, 2.06, 10.89], "O62": [9.46, 5.46, 8.6], "O63": [4.46, 10.11, 1.01], "O64": [5.26, 8.08, 3.99], "O65": [5.27, 11.62, 7.91], "O66": [11.98, 2.78, 2.06], "O67": [4.09, 4.27, 1.8], "O68": [0.99, 0.32, 6.7], "O69": [3.06, 6.42, 3.59], "O70": [5.6, 0.65, 9.97], "O71": [11.61, 5.08, 0.57], "O72": [0.65, 2.89, 11.63], "O73": [2.58, 10.77, 7.31], "O74": [4.51, 8.89, 7.85], "O75": [4.41, 6.71, 6.28], "O76": [2.59, 2.71, 6.87], "O77": [5.04, 4.74, 4.51], "O78": [6.9, 11.31, 1.81], "O79": [9.74, 2.93, 11.39], "O80": [2.06, 7.32, 7.94], "O81": [3.62, 10.73, 9.97], "O82": [7.93, 9.41, 8.55], "O83": [9.83, 8.08, 7.01], "O84": [5.72, 8.79, 10.31], "O85": [9.55, 10.11, 1.82], "O86": [4.5, 6.4, 9.18], "O87": [2.08, 5.3, 6.12], "O88": [3.26, 7.99, 11.12], "O89": [7.21, 6.86, 7.81], "O90": [7.19, 5.08, 10.13], "O91": [11.65, 13.74, 0.64], "O92": [10.46, 4.89, 3.18], "O93": [1.53, 11.14, 4.8], "O94": [1.25, 11.67, 1.85], "O95": [-2.0, 0.58, 10.39], "O96": [11.81, 6.82, 5.54], "O97": [8.61, 1.74, 6.73], "O98": [5.07, 1.9, 3.04], "O99": [8.75, 5.49, 1.02], "O100": [12.15, 5.08, 7.77], "O101": [1.73, 12.87, -0.7], "O102": [9.11, 12.6, 0.67], "O103": [3.1, 0.61, 4.83], "O104": [7.48, 6.12, 4.56], "O105": [7.74, 10.5, 11.05], "O106": [5.89, 1.41, 7.34], "O107": [10.54, 7.45, 1.95], "N108": [0.31, 13.44, 3.92]}}, "gap_in_hse06_ev": 5.3, "gap_in_r2scan_ev": 4.03, "levels": [{"charges": "+1/0", "above_valence_edge_in_hse06_ev": 1.4, "below_conduction_edge_in_hse06_ev": 3.9, "above_valence_edge_in_r2scan_ev": 0.42}, {"charges": "0/−1", "above_valence_edge_in_hse06_ev": 2.89, "below_conduction_edge_in_hse06_ev": 2.41, "above_valence_edge_in_r2scan_ev": 2.0}], "vertical_levels": [{"from_charge": "0", "to_charge": "+1", "above_valence_edge_in_hse06_ev": -0.25, "below_conduction_edge_in_hse06_ev": 5.56, "notes_on_hse06": ["Here it lies within the valence band."]}, {"from_charge": "0", "to_charge": "−1", "above_valence_edge_in_hse06_ev": 4.64, "below_conduction_edge_in_hse06_ev": 0.67}, {"from_charge": "−1", "to_charge": "0", "above_valence_edge_in_hse06_ev": 1.13, "below_conduction_edge_in_hse06_ev": 4.17}], "u_by_charge_in_hse06_ev": {"0": 1.49}, "states_in_hse06": [{"charge": "+1", "unpaired_electrons": 0, "carriers": "on or beside the defect", "lowest_of_the_charges_tried_at_fermi_levels": "below 1.40 eV", "formation_energy_in_hse06_ev": 3.26, "formation_energy_in_r2scan_ev": 4.15, "correction_included_in_hse06_ev": 0.29, "bonds_of_the_added_N": "O at 1.49, Ge at 1.83, Ge at 1.90 Å", "new_bonds_between_anions": ["O94–N108 at 1.49 Å"], "other_minima": [{"uncorrected_energy_over_this_in_hse06_ev": 0.49, "unpaired_electrons": 2}], "unpaired_electrons_tried_in_either_method": [0, 2], "starts": {"HSE06": 2, "r²SCAN": 16}, "largest_force_ev_per_angstrom": 0.011, "relaxed_positions_of_atoms_that_moved_over_0.15_angstrom": {"Ge1": [7.28, 2.22, 7.64], "Ge2": [1.21, 11.59, 0.63], "Ge3": [5.45, 3.35, 1.76], "Ge4": [3.75, 7.21, 8.0], "Ge7": [3.83, 7.4, 5.0], "Ge10": [3.83, 0.92, 3.12], "Ge12": [1.6, 12.7, 4.89], "Ge13": [7.39, 9.05, 10.32], "Ge14": [3.22, 9.77, 11.65], "Ge16": [11.75, 3.38, 0.11], "Ge17": [8.96, 2.79, 5.31], "Ge20": [8.44, 11.11, 1.08], "Ge21": [4.77, 7.34, 10.85], "Ge22": [1.87, 1.15, 7.63], "Ge26": [3.88, 10.4, 8.52], "Ge28": [9.58, 2.01, 9.66], "Ge32": [5.35, 11.79, 1.64], "Ge33": [1.81, 9.89, 6.18], "Ge34": [0.78, 14.22, 2.3], "Ge35": [10.55, 4.22, 7.63], "O37": [7.9, 2.03, 9.26], "O38": [2.54, 1.47, 1.99], "O40": [-1.41, 2.73, 8.88], "O41": [10.13, 8.76, 4.38], "O42": [6.79, 4.29, 2.36], "O44": [4.47, 12.33, 3.05], "O46": [4.84, 13.05, 0.56], "O47": [5.91, 2.69, 0.23], "O48": [2.07, 10.11, 0.49], "O49": [10.01, 4.05, 5.97], "O51": [9.81, 2.32, 3.84], "O52": [0.13, 9.67, 6.55], "O53": [3.3, 0.31, 8.11], "O55": [0.93, 1.35, 9.08], "O57": [11.55, 11.22, -0.29], "O58": [2.56, 8.46, 5.54], "O59": [0.29, 3.0, 5.14], "O61": [3.14, 2.03, 10.69], "O62": [9.46, 5.25, 8.5], "O63": [4.83, 10.23, 1.1], "O64": [5.24, 8.08, 4.22], "O65": [5.18, 11.5, 8.11], "O67": [4.06, 4.44, 1.8], "O68": [0.96, 0.26, 6.42], "O73": [2.4, 10.61, 7.63], "O74": [4.41, 8.82, 8.05], "O75": [4.33, 6.6, 6.48], "O76": [2.39, 2.69, 6.97], "O78": [7.04, 11.6, 1.97], "O79": [9.79, 2.91, 11.16], "O80": [1.99, 7.14, 8.13], "O81": [3.44, 10.66, 10.18], "O82": [7.83, 9.4, 8.68], "O83": [9.84, 8.25, 7.18], "O84": [5.68, 8.79, 10.48], "O85": [9.57, 10.16, 1.99], "O86": [4.41, 6.4, 9.41], "O87": [1.91, 5.26, 6.06], "O88": [3.3, 8.03, 11.49], "O91": [11.81, 13.83, 0.42], "O92": [10.64, 4.98, 3.09], "O93": [2.07, 11.05, 4.92], "O94": [1.39, 11.92, 2.42], "O95": [-1.98, 0.4, 10.38], "O96": [11.73, 6.83, 5.77], "O97": [8.55, 1.65, 6.55], "O98": [5.1, 2.08, 2.94], "O99": [8.85, 5.37, 0.9], "O100": [12.15, 4.87, 7.76], "O101": [1.92, 12.84, -0.38], "O102": [9.24, 12.64, 0.74], "O103": [3.0, 0.82, 4.67], "O105": [7.75, 10.47, 11.24], "O106": [5.9, 1.25, 7.24], "N108": [0.53, 12.73, 3.32]}}, {"charge": "0", "unpaired_electrons": 1, "carriers": "on or beside the defect", "lowest_of_the_charges_tried_at_fermi_levels": "above 1.40 eV and below 2.89 eV", "formation_energy_in_hse06_ev": 4.67, "formation_energy_in_r2scan_ev": 4.57, "bonds_of_the_added_N": "Ge at 1.82, Ge at 1.84 Å", "atoms_with_most_spin": [{"atom": "N108", "spin": 0.92}], "unpaired_electrons_tried_in_either_method": [1], "starts": {"HSE06": 1, "r²SCAN": 21}, "largest_force_ev_per_angstrom": 0.028, "relaxed_positions_of_atoms_that_moved_over_0.15_angstrom": {"O59": [0.23, 3.13, 5.29], "N108": [0.12, 13.35, 3.91]}}, {"charge": "−1", "unpaired_electrons": 0, "lowest_of_the_charges_tried_at_fermi_levels": "above 2.89 eV", "formation_energy_in_hse06_ev": 7.56, "formation_energy_in_r2scan_ev": 6.57, "correction_included_in_hse06_ev": 0.24, "bonds_of_the_added_N": "Ge at 1.79, Ge at 1.80, Ge at 1.97 Å", "unpaired_electrons_tried_in_either_method": [0], "starts": {"HSE06": 1, "r²SCAN": 8}, "largest_force_ev_per_angstrom": 0.026, "relaxed_positions_of_atoms_that_moved_over_0.15_angstrom": {"Ge2": [1.16, 11.57, 0.19], "Ge5": [9.55, 8.42, 2.84], "Ge12": [1.23, 13.0, 4.96], "Ge16": [11.8, 3.3, 0.23], "Ge20": [8.49, 10.91, 1.04], "Ge24": [10.34, 5.38, 1.78], "Ge29": [11.36, 2.56, 3.47], "Ge32": [5.35, 11.61, 1.58], "Ge33": [1.72, 10.08, 5.92], "Ge34": [0.77, 13.69, 2.17], "Ge35": [10.54, 4.26, 7.72], "O37": [7.81, 2.39, 9.33], "O38": [2.55, 1.19, 1.95], "O40": [-1.41, 2.79, 9.01], "O46": [4.93, 12.86, 0.46], "O48": [1.97, 10.05, -0.04], "O51": [9.86, 1.89, 4.17], "O57": [11.5, 11.24, -0.81], "O58": [2.58, 8.77, 5.11], "O62": [9.44, 5.29, 8.6], "O63": [4.7, 10.14, 0.93], "O66": [12.18, 2.63, 1.82], "O72": [0.73, 2.96, 11.46], "O73": [2.62, 10.88, 7.16], "O78": [7.03, 11.29, 1.93], "O81": [3.48, 10.72, 9.92], "O85": [9.61, 9.77, 1.74], "O91": [11.7, 13.79, 0.27], "O92": [10.41, 4.17, 3.02], "O93": [1.26, 11.26, 4.75], "O94": [1.12, 11.94, 1.88], "O95": [-2.37, 0.45, 10.37], "O101": [1.88, 12.88, -0.74], "O102": [9.34, 12.41, 0.82], "O103": [2.97, 0.57, 4.7], "O107": [10.5, 7.04, 2.34], "N108": [0.11, 13.82, 3.83]}}]}